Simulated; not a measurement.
{"formula": "MnFe3Ga", "space_group": "P2_1/m", "property": "plasma frequency and Fermi velocity", "method": {"name": "r²SCAN", "program": "The DFT code and BoltzTraP2 26.3.1", "known_error": "In our tests on 28 metals, its plasma frequencies missed the measured ones by 13% in the median and were mostly too high, most of all in the magnets Fe and FeSn, at 1.7 and 2.6 times the measured."}, "notes": ["BoltzTraP2 interpolated the bands from 3255 irreducible k-points. The sums over the Fermi surface are at 300 K, without spin–orbit coupling. The plasma frequency is Drude's, unscreened. All electrons are taken to have one mean free path λ, which isn't calculated. Correlations that make electrons heavier are left out.", "These are the figures of the magnetic order that is given, and can change much with that order.", "The remaining notes are on the crystal's structure and ground state.", "r²SCAN puts the magnetic metals Cr, Fe and Co too low in energy beside many of their compounds, so one that has been made can seem unstable, most of all where that element is among its competing phases.", "r²SCAN can give a metal moments that are too large, or that the real one lacks, and can choose the wrong order."], "structure": {"cell": {"a": 4.782, "b": 4.182, "c": 6.459, "beta": 102.34}, "sites": [["Mn", "2e", 0.0382, 0.25, 0.3657], ["Fe", "2e", 0.2468, 0.25, 0.7701], ["Fe", "2e", 0.6342, 0.25, 0.5685], ["Fe", "2e", 0.8544, 0.25, 0.9529], ["Ga", "2e", 0.4509, 0.25, 0.1746]], "relaxed_in": "r²SCAN", "starting_structure": "a calculated one from the Alexandria database"}, "values": {"plasma_frequency_eV": 4.91, "rms_fermi_velocity_1e5_m_per_s": 4.75, "resistivity_times_mean_free_path_1e-16_ohm_m2": 12.2, "lowest_plasma_frequency_eV": 4.59, "highest_plasma_frequency_eV": 5.1, "resistivity_times_mean_free_path_along_best_axis_1e-16_ohm_m2": 10.3, "resistivity_times_mean_free_path_along_worst_axis_1e-16_ohm_m2": 14.4, "spin_polarisation_of_current_percent": 79}, "ground_state": {"method": "r²SCAN", "program": "dft", "energy_above_hull_meV_per_atom": 82, "magnetic_order": "ferromagnetic"}, "notes_on_the_results": {"notes": ["The plasma frequency is 5.10 eV along b, 5.01 at 2° from the normal to the bc plane and 4.59 at 2° from c, with a root mean square of 4.91.", "The resistivity times λ is 10.3 × 10⁻¹⁶ Ω m² along b, 12.7 at 2° from a and 14.4 at 2° from the normal to the ab plane, with a harmonic mean of 12.2.", "The mean plasma frequency is 4.65 eV for the majority spin and 1.57 eV for the minority spin, which add in squares. In these sums the two spins have 0.19 and 0.33 states per eV and atom, with root-mean-square velocities of 7.45 and 1.91 × 10⁵ m/s. With one relaxation time, the current's spin polarisation is 79%, in favour of the majority spin."]}, "run_times": {"this_property": ["r²SCAN single point with band energies, 17 runs (10 atoms, 672 k-points, spin-polarised): from 27 s (bands at 320 k-points) to 53 s (bands at 407 k-points) on 16 vCPUs (AMD EPYC), summing to 12 min.", "BoltzTraP2, band interpolation and Boltzmann transport, 3 runs (10 atoms): from 15 s (15 bands, 168 irreducible k-points) to 25 s (16 bands, 1,216 irreducible k-points) on 4 vCPUs (AMD EPYC), summing to 59 s.", "BoltzTraP2, band interpolation and Boltzmann transport (10 atoms, 16 bands, 3,255 irreducible k-points): 38 s on 32 vCPUs (AMD EPYC).", "Together these used 3.7 vCPU-hours."]}}